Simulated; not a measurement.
{"formula": "BaAu2Ga5", "space_group": "C2/m", "property": "relaxed structure and formation energy", "method": {"name": "r²SCAN", "program": "our DFT code", "known_error": "On alloys and other crystals with few anions or none in our tests, it missed measured formation enthalpies by 0.05 eV per atom and volumes by 1.5% on average. Its competing phases and elements may have used any of our builds. Put on one zero, their energies agreed within 0.13 meV per atom in nine of ten, but about one magnetic run in fifty ended in another state."}, "notes": ["A learned potential took the relaxation's first steps, and DFT finished it. No distortion of lower symmetry was looked for, except any that an order of spins or orbitals brings, so the crystal may be unstable against one.", "The values with spin–orbit coupling rest on a further run, with no atom moved. All the others leave it out. In our tests on six compounds, our DFT code and VASP differed by 0.01 eV per atom on average in the coupling's effect on the formation energy.", "The hull is built from a list of measured and predicted phases of these elements, in the same method. Most of those were relaxed by a learned potential and then loosely by DFT, which in a few left the potential's cell as it was.", "In our tests the cohesive energies of 22 transition metals missed by 0.4 eV per atom on average, and a compound carries its elements' errors in proportion.", "The states at the Fermi level are averaged over about 0.1 eV.", "A label such as Ga1 counts that element's sites, in the structure's order.", "The formation energy is relative to bcc Ba, fcc Au and α-Ga.", "Our list of phases has no other structure of this formula, so none was compared."], "values": {"formation_energy_eV_per_atom": -0.404, "energy_above_hull_meV_per_atom": 51, "cohesive_energy_eV_per_atom": 3.29, "band_gap_eV": 0.0, "states_at_fermi_level_per_eV_per_atom": 0.28, "unenhanced_sommerfeld_coefficient_mJ_per_K2_per_mol_of_atoms": 0.67, "density_g_per_cm3": 8.76, "volume_Å3_per_atom": 20.85, "magnetic_order": "none", "formation_energy_with_spin_orbit_eV_per_atom": -0.418, "band_gap_with_spin_orbit_eV": 0.0, "states_at_fermi_level_with_spin_orbit_per_eV_per_atom": 0.28, "dimensions_of_bonding": 3, "is_polar": false, "nearest_neighbours_Å": {"Au–Ga": 2.51, "Ba–Ga": 3.43}, "neighbours": {"Ba": "14 Ga at 3.43 to 3.96 Å and 4 Au (2 at 3.44 and 2 at 3.49 Å)", "Au": "7 Ga at 2.51 to 2.89 Å and 2 Ba at 3.44 and 3.49 Å", "Ga1": "2 Au at 2.51 Å (180° apart), 8 Ga (4 at 2.90 and 4 at 3.05 Å) and 2 Ba at 3.63 Å [distorted cuboctahedron]", "Ga2": "3 Au (1 at 2.59, 1 at 2.74 and 1 at 2.89 Å), 6 Ga at 2.71 to 3.35 Å and 3 Ba (1 at 3.43, 1 at 3.56 and 1 at 3.96 Å) [1 more Ga at 3.94 Å]"}, "lowest_mixture_of_other_formulas": [{"formula": "BaAuGa3", "space_group": "Cmcm", "share_of_atoms": 0.625, "formation_energy_eV_per_atom": -0.594, "structure_is_by_analogy": true}, {"formula": "AuGa2", "space_group": "Fm-3m", "share_of_atoms": 0.375, "formation_energy_eV_per_atom": -0.225, "structure_is_from": "the Materials Project"}], "energy_above_that_mixture_meV_per_atom": 51}, "structure": {"cell": {"a": 11.099, "b": 7.268, "c": 4.454, "beta": 111.77}, "sites": [["Ba", "2a", 0, 0, 0], ["Au", "4i", 0.2577, 0, 0.7306], ["Ga", "2b", 0, 0.5, 0], ["Ga", "8j", 0.1389, 0.3138, 0.6516]], "relaxed_in": "r²SCAN", "before_relaxation": {"source": "a calculated one from the Alexandria database", "space_group": "C2/m", "cell": {"a": 11.2, "b": 7.431, "c": 4.468, "beta": 111}, "sites": [["Ba", "2a", 0, 0, 0], ["Au", "4i", 0.2556, 0, 0.7297], ["Ga", "2b", 0, 0.5, 0], ["Ga", "8j", 0.1392, 0.313, 0.6529]]}}, "notes_on_the_results": {"notes": ["No moments survive from a start with parallel spins."]}, "run_times": {"relaxation_and_ground_state": ["The learned potential PET-MAD, first guess at the structure, which DFT may not use (8 atoms): 16 s on 4 vCPUs (AMD EPYC).", "Our DFT code, r²SCAN single point, 3 runs (8 atoms): from 10 s (60 k-points, spin-polarised) to 19 s (192 k-points, spin-polarised, light settings) on 4 vCPUs (AMD EPYC), summing to 42 s.", "Our DFT code, r²SCAN relaxation, 3 runs (8 atoms): from 9 s (224 k-points, 5 steps) to 25 s (576 k-points, 6 steps) on 16 vCPUs (AMD EPYC), summing to 49 s.", "Our DFT code, r²SCAN single point with band energies (8 atoms, 288 k-points, bands at 374 k-points): 13 s on 16 vCPUs (AMD EPYC).", "Our DFT code, r²SCAN single point with density of states (8 atoms, 135 k-points, 1,080-point k-mesh for the density of states): 13 s on 16 vCPUs (AMD EPYC).", "Our DFT code, r²SCAN+SOC single point with density of states (8 atoms, 135 k-points, 1,080-point k-mesh for the density of states): 31 s on 16 vCPUs (AMD EPYC).", "Together these used 32 vCPU-minutes."]}}